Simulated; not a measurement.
{"formula": "Zr2CoBi", "space_group": "P2_1/m", "property": "magnetic moments under pressure", "method": {"name": "r²SCAN, from cells of slightly less and more volume with the shape and atoms relaxed, at 0 K", "program": "dft", "known_error": "In our tests of r²SCAN on three strongly magnetic metals, the net moment's fall with pressure was within 12% of the measured one in two of them, but three times too small in YFe₂, and in 29 crystals whose d ln m/d ln V was 1 or more, another meta-GGA found no magnetic order in half, and typically differed by a factor of two in the rest."}, "notes": ["The values leave out spin–orbit coupling.", "The remaining notes are on the crystal's structure and ground state.", "r²SCAN puts the magnetic metals Cr, Fe and Co too low in energy beside many of their compounds, so one that has been made can seem unstable, most of all where that element is among its competing phases.", "A non-collinear magnetic order, of which none was calculated, may be lower."], "caution": "The crystal's structure or ground state is in some doubt; see the notes after the results.", "values": {"log_moment_slope_with_log_volume": 2.42, "hydrostatic_bulk_modulus_GPa": 103}, "structure": {"cell": {"a": 5.82, "b": 3.831, "c": 7.867, "beta": 107.05}, "sites": [["Zr", "2e", 0.1572, 0.25, 0.4009], ["Zr", "2e", 0.7694, 0.25, 0.9509], ["Co", "2e", 0.1014, 0.25, 0.7904], ["Bi", "2e", 0.6081, 0.25, 0.2888]], "relaxed_in": "r²SCAN", "starting_structure": "a calculated one from the Alexandria database"}, "ground_state": {"method": "r²SCAN", "program": "dft", "energy_above_hull_meV_per_atom": 74, "magnetic_order": "antiferromagnetic"}, "notes_on_the_results": {"notes": ["With 2% less and more volume (steps of 0.02 in ln V), and the shape and atoms relaxed, in the same magnetic order, the pressure changes by +2.16 and −1.97 GPa, which is a bulk modulus of 103 GPa. Each 1% of volume changes a by 0.35%, b by 0.35% and c by 0.26%, and the angles too.", "The integral of the spin density's size, which is 0.44 μB per atom, changes by −5.14% when squeezed and by +4.54% when stretched, so d ln m/d ln V is 2.42.", "The remaining notes are on the crystal's structure and ground state.", "Only some starts reach its moments, and DFT often gives such a metal moments that the real one lacks, so this one's may not be real."]}, "run_times": {"this_property": ["r²SCAN relaxation in a fixed cell, 11 runs (16 atoms, 294 k-points, spin-polarised): from 70 s (3 steps) to 6.7 min (5 steps) on 16 vCPUs, summing to 35 min."]}}